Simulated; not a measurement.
{"formula": "Li3YSc2Te6", "space_group": "C2/m", "property": "band gap", "method": {"name": "HSE06, without phonons or spin–orbit coupling, but for the values that name the coupling", "program": "dft", "known_error": "In our tests on 150 semiconductors to which it gave 1 to 4 eV, HSE06 missed the measured gap by 0.3 eV on average, and was up to about 1 eV too narrow in ionic ones."}, "notes": ["HSE06's band edges were sought on its k-mesh, at points where the ground state's bands lie at or near their edges, and where its own levels pointed to a narrower gap. So a place that symmetry doesn't fix is usually taken from those bands, and is only rough.", "The change that spin–orbit coupling makes to the gap is from HSE06 made self-consistent with it.", "In our tests on 16 gaps under 4 eV, HSE06 with the coupling was 0.2 eV narrower than measured on average, and it can be 1 eV narrower in an ionic crystal.", "Coordinates of k are in the reciprocal axes of the conventional cell."], "structure": {"cell": {"a": 7.286, "b": 12.622, "c": 7.369, "beta": 109.28}, "sites": [["Li", "2a", 0, 0, 0], ["Li", "4g", 0, 0.3362, 0], ["Y", "2d", 0, 0.5, 0.5], ["Sc", "4h", 0, 0.1671, 0.5], ["Te", "4i", 0.2375, 0, 0.7479], ["Te", "8j", 0.2448, 0.1726, 0.2528]], "relaxed_in": "r²SCAN+rVV10", "starting_structure": "a calculated one from the Alexandria database"}, "values": {"band_gap_eV": 1.34, "gap_type": "indirect", "valence_top_at": "Γ", "conduction_bottom_at": "zone-boundary point k = (0, 1, 0)", "least_direct_gap_eV": 2.07, "least_direct_gap_at": "near k = (0, 0.67, 0)", "band_gap_with_spin_orbit_eV": 1.01, "least_direct_gap_with_spin_orbit_eV": 1.93}, "ground_state": {"method": "r²SCAN+rVV10", "program": "dft", "energy_above_hull_meV_per_atom": 15, "band_gap_eV": 0.94, "band_gap_with_spin_orbit_eV": 0.65, "magnetic_order": "none"}, "run_times": {"this_property": ["HSE06 single point with band energies, 2 runs (12 atoms): 19 s (18 k-points, bands at 1 k-point) and 34 s (60 k-points, bands at 5 k-points) on 16 vCPUs (Intel Xeon).", "HSE06+SOC single point with band energies (12 atoms, 18 k-points, bands at 1 k-point): 74 s on 32 vCPUs (Intel Xeon).", "Together these used 54 vCPU-minutes."]}}